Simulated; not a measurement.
{"formula": "AlF3", "space_group": "Cmcm", "property": "Seebeck coefficient against doping and temperature", "of": {"carriers": "electrons"}, "method": {"name": "Boltzmann equation at a constant relaxation time, on r²SCAN's bands with spin–orbit coupling", "program": "The DFT code and BoltzTraP2 26.3.1"}, "notes": ["BoltzTraP2 interpolated the bands from 128 k-points that symmetry leaves distinct, and misses further points near the edges by about 1 meV.", "Each mass is that of one parabolic band with as many electrons and the same conductivity or Seebeck coefficient.", "The values without an axis are for grains of all orientations side by side.", "While one sign of carrier conducts, the coefficient depends on how the relaxation time changes with energy, and not on its length. The second set of values has scattering in proportion to the density of states, which in doped crystals missed measurements by more, nearly always falling short, and sometimes had the wrong sign.", "The highest power factor is sought among the dopings of 10¹⁷ to 10²¹ per cm³ that give the coefficient the carriers' own sign, and leave the Fermi level within 0.5 eV of the gap.", "Doping only moves the Fermi level in the static crystal's bands, which is crude at 10²¹ per cm³. Phonon drag and polarons are left out, and whether the crystal can be so doped or so heated isn't calculated.", "The remaining notes are on the crystal's structure and ground state.", "A real form can lie above another if it is made at high pressure or temperature. DFT can also misrank two forms, as r²SCAN puts rutile above anatase, and hcp Co above bcc.", "The gap of a halide in r²SCAN is typically 25 to 35% too narrow, by our tests."], "caution": "Some of these results are doubtful; see the notes after them.", "values": {"net_doping_per_cm3": [1e+18, 1e+19, 1e+20, 1e+21], "seebeck_coefficient_microvolt_per_K": {"300 K": [-424, -232, -79, null], "600 K": [-514, -318, -139, null], "900 K": [-567, -370, -183, null]}, "seebeck_coefficient_with_scattering_by_density_of_states_microvolt_per_K": {"300 K": [-376, -189, -54, null], "600 K": [-467, -273, -103, null], "900 K": [-520, -324, -142, null]}, "seebeck_coefficient_by_axis_microvolt_per_K": {"a": {"300 K": [-424, -232, -78, null], "600 K": [-514, -318, -139, null], "900 K": [-567, -370, -183, null]}, "b": {"300 K": [-424, -232, -78, null], "600 K": [-514, -318, -139, null], "900 K": [-567, -370, -183, null]}, "c": {"300 K": [-425, -232, -79, null], "600 K": [-514, -318, -139, null], "900 K": [-567, -370, -182, null]}}, "conductivity_over_relaxation_time_1e18_per_ohm_m_s": {"300 K": [0.048, 0.48, 4.7, null], "600 K": [0.047, 0.47, 4.6, null], "900 K": [0.046, 0.46, 4.6, null]}, "conductivity_over_relaxation_time_by_axis_1e18_per_ohm_m_s": {"a": {"300 K": [0.048, 0.48, 4.7, null], "600 K": [0.047, 0.47, 4.6, null], "900 K": [0.046, 0.46, 4.6, null]}, "b": {"300 K": [0.048, 0.48, 4.7, null], "600 K": [0.047, 0.47, 4.7, null], "900 K": [0.047, 0.47, 4.6, null]}, "c": {"300 K": [0.048, 0.47, 4.7, null], "600 K": [0.047, 0.47, 4.6, null], "900 K": [0.046, 0.46, 4.6, null]}}, "fermi_level_above_the_conduction_band_bottom_eV": {"300 K": [-0.06, 0.0, 0.13, null], "600 K": [-0.18, -0.06, 0.11, null], "900 K": [-0.32, -0.13, 0.08, null]}, "conductivity_mass_in_electron_masses": {"300 K": [0.59, 0.59, 0.6, null], "600 K": [0.6, 0.6, 0.61, null], "900 K": [0.61, 0.61, 0.61, null]}, "seebeck_mass_in_electron_masses": {"300 K": [0.58, 0.59, 0.59, null], "600 K": [0.59, 0.59, 0.59, null], "900 K": [0.59, 0.59, 0.59, null]}, "highest_power_factor_over_relaxation_time_1e10_W_per_m_K2_s": {"300 K": 3.2, "600 K": 9.0, "900 K": 16}, "doping_at_that_power_factor_per_cm3": {"300 K": 4e+19, "600 K": 1e+20, "900 K": 2e+20}, "seebeck_coefficient_at_that_power_factor_microvolt_per_K": {"300 K": -130, "600 K": -132, "900 K": -132}, "gap_of_these_bands_eV": 8.91}, "structure": {"cell": {"a": 6.927, "b": 11.936, "c": 7.083}, "sites": [["Al", "4a", 0, 0, 0], ["Al", "8d", 0.25, 0.25, 0], ["F", "4c", 0, 0.0274, 0.25], ["F", "8f", 0, 0.2861, 0.0355], ["F", "8g", 0.2223, 0.7269, 0.25], ["F", "16h", 0.1841, 0.1051, 0.5313]], "relaxed_in": "r²SCAN", "starting_structure": "a measured one from the Crystallography Open Database"}, "ground_state": {"method": "r²SCAN", "program": "dft", "energy_above_hull_meV_per_atom": 8, "magnetic_order": "none"}, "notes_on_the_results": {"notes": ["The bands have a gap of 8.91 eV, against a gap of 8.91 eV without spin–orbit coupling.", "Within 0.3 eV of their bottom, the conduction bands have minima at Γ (one valley).", "A null Seebeck coefficient at one doping is where the Fermi level would lie over 0.5 eV beyond the gap, which wasn't calculated.", "The remaining notes are on the crystal's structure and ground state.", "The crystal lies 8 meV per atom above another structure of this formula, a measured one (COD 1000467) in space group R-3c."], "on_the_method": {"known_error": "In our only tests with gaps over 1 eV in r²SCAN, on three oxides and TiCoSb, whose gaps reach 2.2 eV, it fell short of all 14 measured coefficients, typically by a third."}}, "run_times": {"this_property": ["r²SCAN+SOC single point with band energies, 3 runs (24 atoms, 36 k-points): from 15 s (bands at 25 k-points) to 27 s (bands at 99 k-points) on 16 vCPUs (AMD EPYC), summing to 60 s.", "BoltzTraP2, band interpolation and Boltzmann transport (24 atoms, 26 bands, 128 irreducible k-points): 6 s on 4 vCPUs (Intel Xeon).", "BoltzTraP2, band interpolation and search for valleys (24 atoms, 26 bands, 128 irreducible k-points): 2 s on 4 vCPUs (Intel Xeon).", "Together these used 17 vCPU-minutes."]}}